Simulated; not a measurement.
{"formula": "Sr2Cu2ZrSe5", "space_group": "C2/m", "property": "surface energy and band edges", "of": {"face": "(3 1 -1)", "termination": "Cu, with SrSe at 0.60 Å beneath it as cut"}, "method": {"name": "r²SCAN on a slab, with HSE06 for the band edges that are marked so", "program": "dft", "known_error": "In our tests on ten faces, ionisation energies were on average 0.4 eV off in HSE06 and 0.8 in r²SCAN, and up to 1.1 and 1.7 too low (MgO), and seven faces' affinities 0.3 and 0.4 eV off on average, and up to 0.9 and 1.2; the surface energy is untested."}, "notes": ["The cut breaks 7.7 Sr–Se (3.04 to 3.38 Å), 2.6 Cu–Se (2.42 Å) and 2.6 Zr–Se (2.78 Å) bonds per nm², besides 2.6 Cu–Zr (3.19 Å) contacts, for the two new faces together.", "The slab is bare and stoichiometric. A learned potential (PET-OMat) chose its cut and starting positions, from which r²SCAN relaxed it, with its middle held. A reconstruction may have been missed.", "The remaining notes are on the crystal's structure and ground state.", "r²SCAN puts Cu's and Ag's filled d levels too high, so such a compound's gap is typically 0.6 to 1.1 eV too narrow, and can close."], "structure": {"cell": {"a": 13.59, "b": 4.043, "c": 9.511, "beta": 116.08}, "sites": [["Sr", "4i", 0.1717, 0, 0.7013], ["Cu", "4i", 0.4467, 0, 0.7157], ["Zr", "2a", 0, 0, 0], ["Se", "2d", 0, 0.5, 0.5], ["Se", "4i", 0.1555, 0, 0.3023], ["Se", "4i", 0.3809, 0, 0.0545]], "relaxed_in": "r²SCAN", "starting_structure": "a calculated one, made by putting other elements into a structure from the Materials Project or the Crystallography Open Database and relaxing it with the learned potential PET-OMat", "slab": {"atoms": 60, "thickness_A": 18.1, "surface_cell": {"a": 9.11, "b": 9.16, "gamma": 111.1}}}, "values": {"surface_energy_J_per_m2": 0.39, "ionisation_energy_eV": 4.04, "electron_affinity_eV": 3.88, "ionisation_energy_hse06_eV": 4.48, "electron_affinity_hse06_eV": 3.82, "gap_at_face_eV": 0.16, "tensile_surface_stress_averaged_over_directions_N_per_m": 0.6, "outer_atoms_move_out_from_slab_middle_A": {"Cu": -0.67}}, "ground_state": {"method": "r²SCAN", "program": "dft", "energy_above_hull_meV_per_atom": 7, "magnetic_order": "none"}, "run_times": {"this_property": ["The learned potential PET-OMat, first guess at the structure, which DFT may not use (10 atoms): 9 s on 4 vCPUs (Intel Xeon).", "The learned potential PET-OMat, screening and relaxations of candidate slabs, 3 runs (at most 128 atoms): from 61 s (1 face) to 5.1 min (14 faces) on 16 vCPUs, summing to 7.1 min.", "r²SCAN relaxation in a fixed cell, 6 runs (cell with vacuum): from 40 s (40 atoms, 9 k-points, 5 steps) to 68 s (60 atoms, 9 k-points, 6 steps) on 16 vCPUs, summing to 5.2 min.", "r²SCAN single point, 9 runs: from 14 s (40 atoms, 4 k-points, cell with vacuum) to 87 s (60 atoms, 16 k-points, cell with vacuum) on 16 vCPUs, summing to 6.7 min.", "r²SCAN single point, 3 runs: from 21 s (10 atoms, 168 k-points) to 46 s (30 atoms, 8 k-points, cell with vacuum) on 4 vCPUs (AMD EPYC), summing to 92 s.", "r²SCAN single point with band energies, 3 runs (cell with vacuum): from 96 s (50 atoms, 21 k-points, bands at 21 k-points) to 2.7 min (60 atoms, 16 k-points, bands at 17 k-points) on 16 vCPUs, summing to 6.4 min.", "r²SCAN single point with band energies, 2 runs (10 atoms, bands at 1 k-point): 13 s (81 k-points) and 19 s (108 k-points) on 4 vCPUs (AMD EPYC).", "HSE06 single point with band energies (10 atoms, 81 k-points, bands at 5 k-points): 20 s on 16 vCPUs (AMD EPYC).", "HSE06 single point (10 atoms, 81 k-points): 1.8 min on 16 vCPUs (AMD EPYC).", "HSE06 single point with band energies (10 atoms, 81 k-points, bands at 5 k-points): 2.5 min on 16 vCPUs (AMD EPYC).", "HSE06 single point, 3 runs (cell with vacuum): from 2.4 min to 2.8 min (both of those: 40 atoms, 4 k-points) on 16 vCPUs (Intel Xeon), summing to 8.0 min.", "Together these used 10 vCPU-hours.", "These runs were for 3 cuts of its faces together."]}}